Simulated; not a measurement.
{"formula": "Ca3AgO4", "space_group": "Pm-3m", "property": "relaxed structure and formation energy", "method": {"name": "r²SCAN", "program": "dft", "known_error": "On oxides and halides in our tests, it missed measured formation enthalpies by 0.07 eV per atom and volumes by 1% on average. Its competing phases and elements may have used one too. Put on one zero, their energies agreed within 0.13 meV per atom in nine of ten, but about one magnetic run in fifty ended in another state."}, "notes": ["The hull is built from a list of measured and predicted phases of these elements, in the same method. Most of those were relaxed by a learned potential and then loosely by DFT, which in a few left the potential's cell as it was.", "In our tests the cohesive energies of 22 transition metals missed by 0.4 eV per atom on average, and a compound carries its elements' errors in proportion.", "The states at the Fermi level are averaged over about 0.1 eV.", "A label such as O1 counts that element's sites, in the structure's order.", "The formation energy is relative to fcc Ag, fcc Ca and O₂ molecules.", "Our list of phases has no other structure of this formula, so none was compared."], "caution": "Some of these results are doubtful; see the notes after them.", "values": {"formation_energy_eV_per_atom": -2.469, "energy_above_hull_meV_per_atom": 8, "cohesive_energy_eV_per_atom": 5.03, "band_gap_eV": 0.0, "states_at_fermi_level_per_eV_per_atom": 0.16, "unenhanced_sommerfeld_coefficient_mJ_per_K2_per_mol_of_atoms": 0.39, "density_g_per_cm3": 4.54, "volume_Å3_per_atom": 13.35, "magnetic_order": "none", "dimensions_of_bonding": 3, "is_polar": false, "nearest_neighbours_Å": {"Ag–O": 2.37, "Ca–O": 2.37}, "neighbours": {"Ag": "6 O at 2.37 Å [AgO₆ octahedron]", "Ca": "6 O at 2.37 Å [CaO₆ octahedron]", "O1": "6 Ca at 2.37 Å", "O2": "2 Ag at 2.37 Å and 4 Ca at 2.37 Å"}, "shortest_distances_of_other_pairs_Å": {"Ag–Ca": 3.35, "Ca–Ca": 3.35}, "lowest_mixture_of_other_formulas": [{"formula": "CaO", "space_group": "Fm-3m", "share_of_atoms": 0.5, "formation_energy_eV_per_atom": -3.219, "structure_is_from": "the Materials Project"}, {"formula": "CaAgO2", "space_group": "C2/m", "share_of_atoms": 0.5, "formation_energy_eV_per_atom": -1.736, "structure_is_by_analogy": true}], "energy_above_that_mixture_meV_per_atom": 8}, "structure": {"cell": {"a": 4.745}, "sites": [["Ag", "1a", 0, 0, 0], ["Ca", "3c", 0, 0.5, 0.5], ["O", "1b", 0.5, 0.5, 0.5], ["O", "3d", 0.5, 0, 0]], "relaxed_in": "r²SCAN", "before_relaxation": {"source": "a calculated one from the Open Quantum Materials Database", "space_group": "Pm-3m", "cell": {"a": 4.747}, "sites": [["Ag", "1a", 0, 0, 0], ["Ca", "3c", 0, 0.5, 0.5], ["O", "1b", 0.5, 0.5, 0.5], ["O", "3d", 0.5, 0, 0]]}}, "notes_on_the_results": {"notes": ["A learned potential took the relaxation's first steps, and DFT finished it. Its relaxation looked for no distortion of lower symmetry, except any that an order of spins or orbitals brings. A separate calculation of its harmonic phonons, in the same method, gave an imaginary mode. That may mean that the crystal would distort at 0 K, but in a metal or a magnet it can also be only an error of that calculation. These values are for the structure as given.", "Through its 6 O, Ag shares edges with 12 Ca, and corners with 6 Ag (Ag–O–Ag 180°). Through its 6 O, Ca shares edges with 4 Ag and 8 Ca, and corners with 6 Ca (Ca–O–Ca 180°).", "The relaxed crystal is itself among the listed phases, one from OQMD.", "No lower state came from starting with parallel or opposed spins. The first, coarse run had moments, which died in the relaxation.", "By the formula's charges, there are holes on its Ag or its anions, which r²SCAN may spread too far. So the real crystal may have moments or a gap, as most other salts with such holes do in our calculations."]}, "run_times": {"relaxation_and_ground_state": ["The learned potential PET-MAD, first guess at the structure, which DFT may not use (8 atoms): 11 s on 4 vCPUs (AMD EPYC).", "r²SCAN single point, 9 runs: from 3 s (8 atoms, 256 k-points, light settings) to 14 s (16 atoms, 128 k-points, spin-polarised, light settings) on 4 vCPUs (AMD EPYC), summing to 63 s.", "r²SCAN relaxation, 2 runs (8 atoms, 500 k-points, spin-polarised, 4 steps): 6 to 7 s each on 16 vCPUs (AMD EPYC).", "r²SCAN single point with band energies (8 atoms, 500 k-points, bands at 85 k-points): 6 s on 4 vCPUs (AMD EPYC).", "Together these used 8.8 vCPU-minutes."]}}